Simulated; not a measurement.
{"formula": "Sc6PtBi2", "space_group": "P-62m", "property": "a calculation that gave no result", "of": {"calculation": "magnetocrystalline anisotropy", "settings": {"functional": "r2SCAN", "self-consistent": false}}, "method": {"name": "magnetocrystalline anisotropy, for the crystal as relaxed in r²SCAN", "program": "dft"}, "notes": ["The remaining notes are on the crystal's structure and ground state.", "r²SCAN can give a metal moments that are too large, or that the real one lacks, and can choose the wrong order."], "structure": {"cell": {"a": 7.825, "c": 3.982}, "sites": [["Sc", "3f", 0.3911, 0, 0], ["Sc", "3g", 0.7619, 0, 0.5], ["Pt", "1a", 0, 0, 0], ["Bi", "2d", "1/3", "2/3", 0.5]], "relaxed_in": "r²SCAN", "starting_structure": "a calculated one from the Alexandria database"}, "ground_state": {"method": "r²SCAN", "program": "dft", "energy_above_hull_meV_per_atom": 14, "magnetic_order": "ferromagnetic"}, "notes_on_the_results": {"notes": ["The anisotropy is not settled, since the spins' response to spin–orbit coupling could not be solved."]}, "run_times": {"this_calculation": ["r²SCAN single point with force-theorem magnetic anisotropy, stopped by an error (9 atoms, 250 k-points, spin-polarised): 72 s on 16 vCPUs (AMD EPYC)."]}}